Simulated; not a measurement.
{"formula": "AgAuF4", "space_group": "Immm", "property": "spin–orbit splittings at the band edges", "method": {"name": "r²SCAN with spin–orbit coupling", "program": "dft", "known_error": "In our tests on 11 semiconductors with no atom heavier than tellurium, r²SCAN's split-off energies were typically 5% under the measured ones (in Carrier and Wei, arXiv:cond-mat/0403409), while its gaps are usually too narrow, and its spin splittings have had only one test against measurement (Sakano et al., arXiv:1205.3005)."}, "notes": ["The bands, and so the gap, were made self-consistent with spin–orbit coupling, with no atom moved.", "The crystal has an inversion, which with time reversal keeps every level twofold, so no band's spins are split.", "Coordinates of k are in the reciprocal axes of the conventional cell.", "The remaining notes are on the crystal's structure and ground state.", "r²SCAN+rVV10 puts Cu's and Ag's filled d levels too high, so such a compound's gap is typically 1 to 2 eV too narrow, and can close."], "values": {"r²SCAN_gap_without_the_coupling_eV": 1.78, "r²SCAN_gap_with_the_coupling_eV": 1.78, "valence_top_at": "zone-boundary point k = (0.5, 0.5, 0)", "conduction_bottom_at": "zone-boundary point k = (0, 0.5, 0.5)", "valence_spin_splitting_meV": 0, "valence_spin_splitting_coefficient_α_eV_Å": 0, "conduction_spin_splitting_meV": 0, "conduction_spin_splitting_coefficient_α_eV_Å": 0}, "structure": {"cell": {"a": 3.215, "b": 5.961, "c": 9.714}, "sites": [["Ag", "2a", 0, 0, 0], ["Au", "2c", 0.5, 0.5, 0], ["F", "8l", 0, 0.2416, 0.3677]], "relaxed_in": "r²SCAN+rVV10", "starting_structure": "a calculated one from the Alexandria database"}, "ground_state": {"method": "r²SCAN+rVV10", "program": "dft", "energy_above_hull_meV_per_atom": 131, "magnetic_order": "none"}, "notes_on_the_results": {"notes": ["Without the coupling, neither edge is a threefold level that lies clear of the other bands, so no split-off energy is given.", "The remaining notes are on the crystal's structure and ground state.", "The crystal's relaxation began in space group C2/m with 6 atoms in the primitive cell, and ended within 0.03 Å of the higher symmetry of space group Immm.", "The crystal lies 131 meV per atom above another structure of this formula, a measured one (COD 4331391) in space group I4/mcm."]}, "run_times": {"this_property": ["r²SCAN single point, 2 runs (6 atoms): 8 s (96 k-points) and 20 s (384 k-points) on 4 vCPUs (Intel Xeon).", "r²SCAN single point with band energies, 3 runs (6 atoms, 96 k-points): from 9 s (bands at 15 k-points) to 20 s (bands at 189 k-points) on 4 vCPUs (Intel Xeon), summing to 41 s.", "r²SCAN+SOC single point with band energies (6 atoms, 96 k-points, with a search for the band edges over many further k-points): 4 s on 16 vCPUs (AMD EPYC).", "Together these used 5.7 vCPU-minutes."]}}